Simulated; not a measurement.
{"formula": "C8H7ClO3", "space_group": "P2_1", "property": "band gap", "method": {"name": "HSE06, without phonons or spin–orbit coupling, but for the values that name the coupling", "program": "dft", "known_error": "In our tests on crystals of molecules or rare-gas atoms, HSE06's gap was 2 to 4.6 eV narrower than our G₀W₀'s and 3.8 narrower than one measured band gap, though 0.3 above one edge of absorption."}, "notes": ["Coordinates of k are in the reciprocal axes of the conventional cell."], "values": {"band_gap_eV": 4.96, "gap_type": "direct", "valence_top_at": "zone-boundary point k = (0, 0, 0.5)", "conduction_bottom_at": "zone-boundary point k = (0, 0, 0.5)", "least_direct_gap_eV": 4.96, "band_gap_with_spin_orbit_eV": 4.96}, "structure": {"cell": {"a": 7.918, "b": 7.4, "c": 13.789, "beta": 106.46}, "sites": [["C", "2a", 0.0447, 0, 0.4325], ["C", "2a", 0.0722, 0.5317, 0.8333], ["C", "2a", 0.0827, 0.6614, 0.9075], ["C", "2a", 0.0975, 0.4358, 0.6599], ["C", "2a", 0.1093, 0.5734, 0.7429], ["C", "2a", 0.1274, 0.8373, 0.8906], ["C", "2a", 0.1571, 0.7508, 0.7285], ["C", "2a", 0.1651, 0.8823, 0.8011], ["C", "2a", 0.3398, 0.5726, 0.4153], ["C", "2a", 0.358, 0.1472, 0.2051], ["C", "2a", 0.3659, 0.1928, 0.1087], ["C", "2a", 0.377, 0.28, 0.2782], ["C", "2a", 0.3936, 0.3708, 0.0857], ["C", "2a", 0.4069, 0.4597, 0.2575], ["C", "2a", 0.4159, 0.5014, 0.1605], ["C", "2a", 0.4474, 0.5981, 0.3411], ["H", "2a", 0.0581, 0.3052, 0.683], ["H", "2a", 0.054, 0.6248, 0.9772], ["H", "2a", 0.1058, 0.5542, 0.422], ["H", "2a", 0.1326, 0.9386, 0.9481], ["H", "2a", 0.188, 0.7862, 0.659], ["H", "2a", 0.2001, 1.0196, 0.7878], ["H", "2a", 0.2828, 0.5022, 0.5916], ["H", "2a", 0.2898, 0.0168, 0.4932], ["H", "2a", 0.3166, 0.2089, 0.6141], ["H", "2a", 0.3365, 0.0084, 0.2232], ["H", "2a", 0.3516, 0.0902, 0.0508], ["H", "2a", 0.372, 0.2428, 0.3535], ["H", "2a", 0.401, 0.4086, 0.0112], ["H", "2a", 0.4136, 0.7333, 0.309], ["O", "2a", 0.0099, 0.0829, 0.5014], ["O", "2a", 0.1708, 0.5555, 0.3698], ["O", "2a", 0.2051, 0.9678, 0.4289], ["O", "2a", 0.2599, 0.4115, 0.6384], ["O", "2a", 0.371, 0.091, 0.6063], ["O", "2a", 0.4052, 0.5726, 0.5067], ["Cl", "2a", 0.0057, 0.3145, 0.8553], ["Cl", "2a", 0.4685, 0.72, 0.132]], "relaxed_in": "r²SCAN+rVV10", "starting_structure": "a measured one from the Crystallography Open Database"}, "ground_state": {"method": "r²SCAN+rVV10", "program": "dft", "energy_above_hull_meV_per_atom": 232, "band_gap_eV": 4.13, "magnetic_order": "none"}, "notes_on_the_results": {"notes": ["Spin–orbit coupling doesn't change the gap in r²SCAN on this structure, and so is taken not to change HSE06's."]}, "run_times": {"this_property": ["HSE06 single point with band energies (76 atoms, 12 k-points, bands at 6 k-points): 68 s on 32 vCPUs (Intel Xeon).", "r²SCAN single point, 2 runs (76 atoms): 7 s (12 k-points) and 29 s (60 k-points) on 16 vCPUs (AMD EPYC).", "r²SCAN single point with band energies, 3 runs (76 atoms, 12 k-points): from 21 s (bands at 22 k-points) to 76 s (bands at 59 k-points) on 16 vCPUs, summing to 2.2 min.", "r²SCAN+SOC single point with band energies (76 atoms, 12 k-points, with a search for the band edges over many further k-points): 4.2 min on 16 vCPUs (Intel Xeon).", "Together these used 2.5 vCPU-hours.", "Of these, the runs added for a study of the band edges with spin–orbit coupling (methods run: r²SCAN, r²SCAN+SOC) used 1.9 vCPU-hours.", "A calculation may also rest on runs that weren't added for it."]}}